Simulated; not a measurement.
{"formula": "Mg2SnS4", "space_group": "Pnma", "property": "lattice thermal conductivity", "of": {"temperature_K": 300}, "method": {"name": "the phonons' Boltzmann equation with three-phonon, four-phonon and isotope scattering, and wave-like tunnelling between branches, on forces from r²SCAN", "program": "The DFT code, phono3py 4.13 and FourPhonon 1.3, with our own scripts for the force constants", "known_error": "In our test of r²SCAN near 300 K on 44 crystals that are bonded in three dimensions, it lay typically 13% above single crystals' measured values and 50% above polycrystals', and one in ten was off by a factor of 2."}, "notes": ["The crystal is taken as perfectly ordered, and any mixing of its elements on one kind of site, as in a solid solution, would usually lower the conductivity, and greatly if their masses differ widely.", "The conductivity is a mean over directions, for the perfect lattice as it is at 0 K, whether or not that survives to this temperature.", "The force constants were fitted to the forces in 50 randomly displaced supercells, with Born charges found by perturbation theory with r²SCAN.", "The strongest bonds set the cubic forces' share, which says little of a loosely held atom.", "The carriers' medians are weighted by the heat that each mode carries, and that of the free path needn't be the product of the other two. These medians follow whichever modes still carry the heat, so more scattering can raise them.", "Branches are counted from the lowest at each wavevector.", "The phonons' mesh has 189 wavevectors, and a listed mode's share of the heat is that of all its equivalent wavevectors together. The modes nearest Γ also stand for the longer waves that the mesh misses, so their shares, and those of the lowest frequencies, depend on the mesh.", "Tunnelling between branches is in the conductivity, and is left out of the shares of the heat and of the medians.", "The grains' walls are taken to scatter every phonon. The values by axis within one grain have the bulk crystal's tunnelling.", "An element's sites are numbered in the order in which the structure lists them.", "Wavevectors q are in the reciprocal axes of the conventional cell.", "The values leave out spin–orbit coupling.", "The remaining notes are on the crystal's structure and ground state.", "The gap in r²SCAN is typically 20 to 30% too narrow, by our tests."], "values": {"conductivity_W_per_m_K": 2.7, "conductivity_by_axis_W_per_m_K": {"a": 1.9, "b": 2.8, "c": 3.5}, "isotopically_pure_conductivity_W_per_m_K": 2.8, "conductivity_in_100_nm_grains_W_per_m_K": 1.9, "conductivity_by_axis_within_one_100_nm_grain_W_per_m_K": {"a": 1.4, "b": 2.1, "c": 2.3}, "frequency_below_which_heat_is_carried_in_100_nm_grains_cm-1": {"50%": 55, "90%": 158}, "percent_of_heat_by_the_lowest_three_branches_in_100_nm_grains": 53, "lattice_thermal_diffusivity_mm2_per_s": 1.6, "isochoric_heat_capacity_MJ_per_m3_K": 1.71, "heat_carriers": {"median_free_path_nm": 32, "median_speed_km_per_s": 2.7, "median_lifetime_ps": 12, "percent_of_heat_capacity_that_carries_half_the_heat": 0.68}, "frequency_below_which_heat_is_carried_cm-1": {"50%": 46, "90%": 125}, "percent_of_heat_by_frequency_cm-1": {"0 to 40": 38, "40 to 60": 32, "60 to 80": 11, "80 to 100": 6, "100 to 120": 3, "120 to 140": 3, "140 to 160": 1, "160 to 180": 1, "180 to 200": 1, "over 200": 4}, "percent_of_heat_by_branch": {"1": 17, "2": 28, "3": 17, "4": 7, "5": 8, "6": 1, "7 to 84": 23}, "modes_that_carry_the_most_heat": [{"branch": 3, "at": "q = (0, 0, 1/9)", "equivalent_wavevectors": 2, "frequency_cm-1": 38, "speed_km_per_s": 6.3, "lifetime_ps": 39, "percent_of_heat": 6.7}, {"branch": 2, "at": "q = (0, 1/7, 1/9)", "equivalent_wavevectors": 4, "frequency_cm-1": 30, "speed_km_per_s": 3.3, "lifetime_ps": 60, "percent_of_heat": 5.3}, {"branch": 2, "at": "q = (1/3, 0, 1/9)", "equivalent_wavevectors": 4, "frequency_cm-1": 35, "speed_km_per_s": 3.1, "lifetime_ps": 38, "percent_of_heat": 4.0}, {"branch": 3, "at": "q = (0, 1/7, 0)", "equivalent_wavevectors": 2, "frequency_cm-1": 32, "speed_km_per_s": 4.9, "lifetime_ps": 30, "percent_of_heat": 3.3}, {"branch": 2, "at": "q = (1/3, 1/7, 1/9)", "equivalent_wavevectors": 8, "frequency_cm-1": 39, "speed_km_per_s": 3.0, "lifetime_ps": 20, "percent_of_heat": 3.2}, {"branch": 3, "at": "q = (0, 1/7, 1/9)", "equivalent_wavevectors": 4, "frequency_cm-1": 46, "speed_km_per_s": 5.2, "lifetime_ps": 14, "percent_of_heat": 3.1}, {"branch": 5, "at": "q = (1/3, 0, 1/9)", "equivalent_wavevectors": 4, "frequency_cm-1": 53, "speed_km_per_s": 4.7, "lifetime_ps": 12, "percent_of_heat": 2.8}, {"branch": 4, "at": "q = (1/3, 0, 0)", "equivalent_wavevectors": 2, "frequency_cm-1": 43, "speed_km_per_s": 4.5, "lifetime_ps": 19, "percent_of_heat": 2.7}], "heat_capacity_weighted_anharmonic_linewidth_percent_of_frequency": 2.2, "cubic_forces_at_classical_thermal_displacements_percent_of_harmonic": 18, "four_phonon_percent_of_heat_carrying_phonons_scattering": 6, "tunnelling_percent_of_conductivity": 11}, "structure": {"cell": {"a": 13.011, "b": 7.541, "c": 6.242}, "sites": [["Mg", "4a", 0, 0, 0], ["Mg", "4c", 0.2306, 0.25, 0.4987], ["Sn", "4c", 0.41, 0.25, 0.9247], ["S", "4c", 0.0752, 0.25, 0.7511], ["S", "4c", 0.4078, 0.25, 0.3036], ["S", "8d", 0.1683, 0.5041, 0.2428]], "relaxed_in": "r²SCAN", "starting_structure": "a calculated one from the Materials Project"}, "ground_state": {"method": "r²SCAN", "program": "dft", "energy_above_hull_meV_per_atom": 10, "magnetic_order": "none"}, "notes_on_the_results": {"notes": ["The conductivity would be 6% higher without four-phonon scattering, and unchanged in the relaxation-time approximation.", "Our own correction for the longest sound waves, which phono3py's mesh samples poorly, gives 15% of the conductivity.", "Tunnelling isn't calculated again for the mean values without four-phonon scattering, with one isotope of each element and in grains, but is held at 0.29 W/(m K).", "By the fitted force constants, the lowest optical mode at Γ is 51 cm⁻¹, moving the atoms mostly along b, with 55% of its kinetic energy on Sn, 35% on S (17% on S3 and 11% on S1) and 10% on Mg; and the lowest mode of the waves that double the cell, at q = (1/2, 0, 0), is 34 cm⁻¹, moving the atoms mostly along b, with 45% of its kinetic energy on Sn, 40% on S (21% on S3 and 10% on S1) and 15% on Mg. Under 40 cm⁻¹ the fit can be off by tens of cm⁻¹, and can hide a weak instability.", "A separate calculation of its harmonic spectrum, by frozen waves, found no imaginary mode at its own wavevectors."]}, "run_times": {"this_property": ["Drawing of randomly displaced supercells: 3 s on 4 vCPUs (Intel Xeon).", "r²SCAN single point, 54 runs: from 19 s (84 atoms, 6 k-points) to 61 s (140 atoms, 6 k-points) on 16 vCPUs (AMD EPYC), summing to 30 min.", "r²SCAN DFPT permittivity and Born charges with their ground state (28 atoms, 24 k-points, further k-points of its own for the field's response): 74 s on 16 vCPUs (AMD EPYC).", "phono3py and FourPhonon, phonon Boltzmann transport with three-phonon scattering and randomly sampled four-phonon processes, after a fit of force constants to given forces (28 atoms, 189 three-phonon q-points): 7.8 min on 16 vCPUs (AMD EPYC).", "Together these used 10 vCPU-hours."]}}